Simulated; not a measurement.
{"series": "A free film of monoclinic (P2₁/c) HfO2 with (110) faces, at its crystal's own lattice, bare", "what_changes": "the thickness", "about": "These values are gathered from the members' own records, and the series may have further members that aren't given here. A pair of members is compared in the methods that have both. The methods disagree on it if two put it in opposite orders, each by more than any stated margin, and it's otherwise too close to tell if one is within that margin. Signs are counted likewise. A percentage is null where the mean size is within the margin. Agreement between methods doesn't show that they're right.", "quantities": [{"quantity": "the mean surface energy of its two faces, in J/m²", "methods_and_checks": ["Single points, in VASP unless another code is named, on r²SCAN+rVV10 structures that the learned potential PET-MAD searched, at 0 K with static nuclei. One-shot HSE06 is HSE06's energy and levels on r²SCAN+rVV10's orbitals, without self-consistency. r²SCAN+rVV10's bare surface energies, as means over Wulff shapes, against 17 measured on oxides, nearly all by calorimetry on powders: 28% off on average (our mark is 25%), and 7 are too large in size; the changes between them are 79% off (mark 50%), and 37 of 49 go the right way. This missed our marks. The measurements disagree too: monoclinic ZrO2 has 3.45 J/m² by its heat of solution (Radha et al., 2009), and 1.93 by that of adsorbing water (Drazin and Castro, 2015). r²SCAN+rVV10's shifts of the outer atoms, against 18 from diffraction on TiO2, Al2O3, MgO and ZnO: 64% off on average (our mark is 40%), and 12 are too large in size; 16 of 18 have the right sign. This missed our marks. A search with twice the effort, from another seed, found a lower form, by over 0.02 J/m², in 0 of 40 bare films that keep their phase. The largest gain was 0.00 J/m², or 0% of their mean surface energy. The records give the forms so found, but a film with no such start may have missed as much."], "members": [{"member": "3 layers", "note": "A film that we count as having left this phase is 0.15 J/m² lower in r²SCAN+rVV10. Any faces with which it leaves its phase are passed over, so its faces needn't be those that it has at other thicknesses. Its cut leaves two unlike faces.", "r²SCAN+rVV10": 2.22, "r²SCAN": 1.994, "PBEsol": 1.874, "LDA": 2.107, "one-shot HSE06": 1.855, "HSE06": 1.849}, {"member": "4 layers", "r²SCAN+rVV10": 1.822, "r²SCAN": 1.593, "PBEsol": 1.462, "LDA": 1.654, "one-shot HSE06": 1.447, "HSE06": 1.441}, {"member": "5 layers", "note": "Its cut leaves two unlike faces.", "r²SCAN+rVV10": 2.112, "r²SCAN": 1.874, "PBEsol": 1.753, "LDA": 1.982, "one-shot HSE06": 1.733, "HSE06": 1.727, "PBEsol in Quantum ESPRESSO": 1.754}, {"member": "6 layers", "r²SCAN+rVV10": 1.887, "r²SCAN": 1.652, "PBEsol": 1.519, "LDA": 1.709, "one-shot HSE06": 1.505, "HSE06": 1.5}, {"member": "7 layers", "note": "Its cut leaves two unlike faces.", "r²SCAN+rVV10": 2.087, "r²SCAN": 1.845, "PBEsol": 1.725, "LDA": 1.954, "one-shot HSE06": 1.705, "HSE06": 1.699}, {"member": "8 layers", "r²SCAN+rVV10": 1.9, "r²SCAN": 1.663, "PBEsol": 1.53, "LDA": 1.719, "one-shot HSE06": 1.516, "HSE06": 1.51}, {"member": "10 layers", "r²SCAN+rVV10": 1.904, "r²SCAN": 1.666, "PBEsol": 1.532, "LDA": 1.721, "one-shot HSE06": 1.519}, {"member": "12 layers", "r²SCAN+rVV10": 1.904, "r²SCAN": 1.664, "PBEsol": 1.532, "LDA": 1.723, "one-shot HSE06": 1.516}, {"member": "16 layers", "r²SCAN+rVV10": 1.903, "r²SCAN": 1.664, "PBEsol": 1.531, "LDA": 1.72, "one-shot HSE06": 1.517}], "agreement": {"margin": 0.02, "all methods": {"on_each_member's_sign": {"agree": 9, "disagree": 0}, "on_each_pair's_order": {"agree": 26, "disagree": 0, "too_close_to_tell": 10}}, "r²SCAN against r²SCAN+rVV10": {"on_each_member's_sign": {"agree": 9, "disagree": 0}, "on_each_pair's_order": {"agree": 26, "disagree": 0, "too_close_to_tell": 10}, "mean_difference": -0.236, "mean_absolute_difference_as_percent_of_the_mean_size": 12.0, "mean_absolute_difference_in_changes_between_members_as_percent_of_their_mean_size": 4.0}, "PBEsol against r²SCAN+rVV10": {"on_each_member's_sign": {"agree": 9, "disagree": 0}, "on_each_pair's_order": {"agree": 26, "disagree": 0, "too_close_to_tell": 10}, "mean_difference": -0.365, "mean_absolute_difference_as_percent_of_the_mean_size": 18.5, "mean_absolute_difference_in_changes_between_members_as_percent_of_their_mean_size": 6.6}, "LDA against r²SCAN+rVV10": {"on_each_member's_sign": {"agree": 9, "disagree": 0}, "on_each_pair's_order": {"agree": 26, "disagree": 0, "too_close_to_tell": 10}, "mean_difference": -0.161, "mean_absolute_difference_as_percent_of_the_mean_size": 8.2, "mean_absolute_difference_in_changes_between_members_as_percent_of_their_mean_size": 20.7}, "one-shot HSE06 against r²SCAN+rVV10": {"on_each_member's_sign": {"agree": 9, "disagree": 0}, "on_each_pair's_order": {"agree": 26, "disagree": 0, "too_close_to_tell": 10}, "mean_difference": -0.381, "mean_absolute_difference_as_percent_of_the_mean_size": 19.3, "mean_absolute_difference_in_changes_between_members_as_percent_of_their_mean_size": 5.3}, "HSE06 against r²SCAN+rVV10": {"on_each_member's_sign": {"agree": 6, "disagree": 0}, "on_each_pair's_order": {"agree": 14, "disagree": 0, "too_close_to_tell": 1}, "mean_difference": -0.384, "mean_absolute_difference_as_percent_of_the_mean_size": 19.1, "mean_absolute_difference_in_changes_between_members_as_percent_of_their_mean_size": 4.1}}}, {"quantity": "the film's energy over the compound's usual crystal, in meV per cation", "methods_and_checks": ["Single points, in VASP unless another code is named, on r²SCAN+rVV10 structures that the learned potential PET-MAD searched, at 0 K with static nuclei. One-shot HSE06 is HSE06's energy and levels on r²SCAN+rVV10's orbitals, without self-consistency. r²SCAN+rVV10's bare surface energies, as means over Wulff shapes, against 17 measured on oxides, nearly all by calorimetry on powders: 28% off on average (our mark is 25%), and 7 are too large in size; the changes between them are 79% off (mark 50%), and 37 of 49 go the right way. This missed our marks. The measurements disagree too: monoclinic ZrO2 has 3.45 J/m² by its heat of solution (Radha et al., 2009), and 1.93 by that of adsorbing water (Drazin and Castro, 2015). r²SCAN+rVV10's shifts of the outer atoms, against 18 from diffraction on TiO2, Al2O3, MgO and ZnO: 64% off on average (our mark is 40%), and 12 are too large in size; 16 of 18 have the right sign. This missed our marks. A search with twice the effort, from another seed, found a lower form, by over 0.02 J/m², in 0 of 40 bare films that keep their phase. The largest gain was 0.00 J/m², or 0% of their mean surface energy. The records give the forms so found, but a film with no such start may have missed as much."], "members": [{"member": "3 layers", "note": "A film that we count as having left this phase is 0.15 J/m² lower in r²SCAN+rVV10. Any faces with which it leaves its phase are passed over, so its faces needn't be those that it has at other thicknesses. Its cut leaves two unlike faces.", "r²SCAN+rVV10": 1749.6, "r²SCAN": 1571.2, "PBEsol": 1476.3, "LDA": 1660.3, "one-shot HSE06": 1461.5, "HSE06": 1457.2}, {"member": "4 layers", "r²SCAN+rVV10": 1077.0, "r²SCAN": 941.6, "PBEsol": 864.0, "LDA": 977.5, "one-shot HSE06": 855.0, "HSE06": 851.5}, {"member": "5 layers", "note": "Its cut leaves two unlike faces.", "r²SCAN+rVV10": 998.6, "r²SCAN": 885.9, "PBEsol": 828.6, "LDA": 936.8, "one-shot HSE06": 819.1, "HSE06": 816.4}, {"member": "6 layers", "r²SCAN+rVV10": 743.5, "r²SCAN": 650.7, "PBEsol": 598.5, "LDA": 673.2, "one-shot HSE06": 593.1, "HSE06": 590.8}, {"member": "7 layers", "note": "Its cut leaves two unlike faces.", "r²SCAN+rVV10": 704.9, "r²SCAN": 623.1, "PBEsol": 582.5, "LDA": 660.0, "one-shot HSE06": 575.6, "HSE06": 573.7}, {"member": "8 layers", "r²SCAN+rVV10": 561.5, "r²SCAN": 491.3, "PBEsol": 452.1, "LDA": 507.9, "one-shot HSE06": 447.9, "HSE06": 446.1}, {"member": "10 layers", "r²SCAN+rVV10": 450.1, "r²SCAN": 393.7, "PBEsol": 362.2, "LDA": 406.8, "one-shot HSE06": 359.0}, {"member": "12 layers", "r²SCAN+rVV10": 375.0, "r²SCAN": 327.8, "PBEsol": 301.8, "LDA": 339.4, "one-shot HSE06": 298.7}, {"member": "16 layers", "r²SCAN+rVV10": 281.1, "r²SCAN": 245.8, "PBEsol": 226.2, "LDA": 254.1, "one-shot HSE06": 224.2}], "agreement": {"margin": 3.0, "all methods": {"on_each_member's_sign": {"agree": 9, "disagree": 0}, "on_each_pair's_order": {"agree": 36, "disagree": 0}}, "r²SCAN against r²SCAN+rVV10": {"on_each_member's_sign": {"agree": 9, "disagree": 0}, "on_each_pair's_order": {"agree": 36, "disagree": 0}, "mean_difference": -90.0, "mean_absolute_difference_as_percent_of_the_mean_size": 11.7, "mean_absolute_difference_in_changes_between_members_as_percent_of_their_mean_size": 10.5}, "PBEsol against r²SCAN+rVV10": {"on_each_member's_sign": {"agree": 9, "disagree": 0}, "on_each_pair's_order": {"agree": 36, "disagree": 0}, "mean_difference": -139.0, "mean_absolute_difference_as_percent_of_the_mean_size": 18.0, "mean_absolute_difference_in_changes_between_members_as_percent_of_their_mean_size": 16.1}, "LDA against r²SCAN+rVV10": {"on_each_member's_sign": {"agree": 9, "disagree": 0}, "on_each_pair's_order": {"agree": 36, "disagree": 0}, "mean_difference": -58.4, "mean_absolute_difference_as_percent_of_the_mean_size": 7.6, "mean_absolute_difference_in_changes_between_members_as_percent_of_their_mean_size": 5.6}, "one-shot HSE06 against r²SCAN+rVV10": {"on_each_member's_sign": {"agree": 9, "disagree": 0}, "on_each_pair's_order": {"agree": 36, "disagree": 0}, "mean_difference": -145.0, "mean_absolute_difference_as_percent_of_the_mean_size": 18.8, "mean_absolute_difference_in_changes_between_members_as_percent_of_their_mean_size": 17.0}, "HSE06 against r²SCAN+rVV10": {"on_each_member's_sign": {"agree": 6, "disagree": 0}, "on_each_pair's_order": {"agree": 15, "disagree": 0}, "mean_difference": -183.0, "mean_absolute_difference_as_percent_of_the_mean_size": 18.8, "mean_absolute_difference_in_changes_between_members_as_percent_of_their_mean_size": 16.4}}}, {"quantity": "the film's gap, in eV", "methods_and_checks": ["Single points, in VASP unless another code is named, on r²SCAN+rVV10 structures that the learned potential PET-MAD searched, at 0 K with static nuclei. One-shot HSE06 is HSE06's energy and levels on r²SCAN+rVV10's orbitals, without self-consistency. The crystals' ionisation energies in HSE06, one-shot or self-consistent, against 9 from photoemission on oxides and GaN: 7% off on average (our mark is 10%), and 3 are too large in size; the changes between them are 71% off (mark 50%), and 24 of 27 go the right way. This missed our marks. A search with twice the effort, from another seed, found a lower form, by over 0.02 J/m², in 0 of 40 bare films that keep their phase. The largest gain was 0.00 J/m², or 0% of their mean surface energy. The records give the forms so found, but a film with no such start may have missed as much. One-shot gaps are wider than self-consistent ones by 10% in TiO2, 32% in CeO2, and within 5% of them in our other compounds that had both."], "members": [{"member": "3 layers", "note": "A film that we count as having left this phase is 0.15 J/m² lower in r²SCAN+rVV10. Any faces with which it leaves its phase are passed over, so its faces needn't be those that it has at other thicknesses. Its cut leaves two unlike faces.", "r²SCAN+rVV10": 3.55, "one-shot HSE06": 4.5, "HSE06": 4.38}, {"member": "4 layers", "r²SCAN+rVV10": 4.39, "one-shot HSE06": 5.4, "HSE06": 5.27}, {"member": "5 layers", "note": "Its cut leaves two unlike faces.", "r²SCAN+rVV10": 3.86, "one-shot HSE06": 4.88, "HSE06": 4.74}, {"member": "6 layers", "r²SCAN+rVV10": 4.32, "one-shot HSE06": 5.33, "HSE06": 5.2}, {"member": "7 layers", "note": "Its cut leaves two unlike faces.", "r²SCAN+rVV10": 3.9, "one-shot HSE06": 4.93, "HSE06": 4.79}, {"member": "8 layers", "r²SCAN+rVV10": 4.31, "one-shot HSE06": 5.32, "HSE06": 5.19}, {"member": "10 layers", "r²SCAN+rVV10": 4.31, "one-shot HSE06": 5.32}, {"member": "12 layers", "r²SCAN+rVV10": 4.31, "one-shot HSE06": 5.32}, {"member": "16 layers", "r²SCAN+rVV10": 4.31, "one-shot HSE06": 5.32}], "agreement": {"margin": 0.05, "all methods": {"on_each_member's_sign": {"agree": 9, "disagree": 0}, "on_each_pair's_order": {"agree": 25, "disagree": 0, "too_close_to_tell": 11}}, "one-shot HSE06 against r²SCAN+rVV10": {"on_each_member's_sign": {"agree": 9, "disagree": 0}, "on_each_pair's_order": {"agree": 25, "disagree": 0, "too_close_to_tell": 11}, "mean_difference": 1.01, "mean_absolute_difference_as_percent_of_the_mean_size": 24.3, "mean_absolute_difference_in_changes_between_members_as_percent_of_their_mean_size": 6.3}, "HSE06 against r²SCAN+rVV10": {"on_each_member's_sign": {"agree": 6, "disagree": 0}, "on_each_pair's_order": {"agree": 13, "disagree": 0, "too_close_to_tell": 2}, "mean_difference": 0.873, "mean_absolute_difference_as_percent_of_the_mean_size": 21.5, "mean_absolute_difference_in_changes_between_members_as_percent_of_their_mean_size": 5.0}}}, {"quantity": "the crystal's ionisation energy through the film's faces, as their mean, in eV", "methods_and_checks": ["Single points, in VASP unless another code is named, on r²SCAN+rVV10 structures that the learned potential PET-MAD searched, at 0 K with static nuclei. One-shot HSE06 is HSE06's energy and levels on r²SCAN+rVV10's orbitals, without self-consistency. The crystals' ionisation energies in HSE06, one-shot or self-consistent, against 9 from photoemission on oxides and GaN: 7% off on average (our mark is 10%), and 3 are too large in size; the changes between them are 71% off (mark 50%), and 24 of 27 go the right way. This missed our marks. A search with twice the effort, from another seed, found a lower form, by over 0.02 J/m², in 0 of 40 bare films that keep their phase. The largest gain was 0.00 J/m², or 0% of their mean surface energy. The records give the forms so found, but a film with no such start may have missed as much. One-shot gaps are wider than self-consistent ones by 10% in TiO2, 32% in CeO2, and within 5% of them in our other compounds that had both."], "members": [{"member": "3 layers", "note": "A film that we count as having left this phase is 0.15 J/m² lower in r²SCAN+rVV10. Any faces with which it leaves its phase are passed over, so its faces needn't be those that it has at other thicknesses. Its cut leaves two unlike faces.", "r²SCAN+rVV10": 6.07, "one-shot HSE06": 6.81, "HSE06": 6.74}, {"member": "4 layers", "r²SCAN+rVV10": 6.24, "one-shot HSE06": 6.98, "HSE06": 6.92}, {"member": "5 layers", "note": "Its cut leaves two unlike faces.", "r²SCAN+rVV10": 6.23, "one-shot HSE06": 6.97, "HSE06": 6.9}, {"member": "6 layers", "r²SCAN+rVV10": 6.17, "one-shot HSE06": 6.91, "HSE06": 6.84}, {"member": "7 layers", "note": "Its cut leaves two unlike faces.", "r²SCAN+rVV10": 6.24, "one-shot HSE06": 6.98, "HSE06": 6.9}, {"member": "8 layers", "r²SCAN+rVV10": 6.19, "one-shot HSE06": 6.93, "HSE06": 6.85}, {"member": "10 layers", "r²SCAN+rVV10": 6.21, "one-shot HSE06": 6.94}, {"member": "12 layers", "r²SCAN+rVV10": 6.22, "one-shot HSE06": 6.95}, {"member": "16 layers", "r²SCAN+rVV10": 6.21, "one-shot HSE06": 6.95}], "agreement": {"margin": 0.05, "all methods": {"on_each_member's_sign": {"agree": 9, "disagree": 0}, "on_each_pair's_order": {"agree": 11, "disagree": 0, "too_close_to_tell": 25}}, "one-shot HSE06 against r²SCAN+rVV10": {"on_each_member's_sign": {"agree": 9, "disagree": 0}, "on_each_pair's_order": {"agree": 11, "disagree": 0, "too_close_to_tell": 25}, "mean_difference": 0.738, "mean_absolute_difference_as_percent_of_the_mean_size": 11.9, "mean_absolute_difference_in_changes_between_members_as_percent_of_their_mean_size": 7.1}, "HSE06 against r²SCAN+rVV10": {"on_each_member's_sign": {"agree": 6, "disagree": 0}, "on_each_pair's_order": {"agree": 8, "disagree": 0, "too_close_to_tell": 7}, "mean_difference": 0.668, "mean_absolute_difference_as_percent_of_the_mean_size": 10.8, "mean_absolute_difference_in_changes_between_members_as_percent_of_their_mean_size": 11.8}}}, {"quantity": "the mean surface stress, in N/m", "methods_and_checks": ["Single points, in VASP unless another code is named, on r²SCAN+rVV10 structures that the learned potential PET-MAD searched, at 0 K with static nuclei. One-shot HSE06 is HSE06's energy and levels on r²SCAN+rVV10's orbitals, without self-consistency. It hasn't been checked against measurements. A search with twice the effort, from another seed, found a lower form, by over 0.02 J/m², in 0 of 40 bare films that keep their phase. The largest gain was 0.00 J/m², or 0% of their mean surface energy. The records give the forms so found, but a film with no such start may have missed as much."], "members": [{"member": "3 layers", "note": "A film that we count as having left this phase is 0.15 J/m² lower in r²SCAN+rVV10. Any faces with which it leaves its phase are passed over, so its faces needn't be those that it has at other thicknesses. Its cut leaves two unlike faces.", "r²SCAN+rVV10": 2.22}, {"member": "4 layers", "r²SCAN+rVV10": -0.12}, {"member": "5 layers", "note": "Its cut leaves two unlike faces.", "r²SCAN+rVV10": 1.97}, {"member": "6 layers", "r²SCAN+rVV10": -0.33}, {"member": "7 layers", "note": "Its cut leaves two unlike faces.", "r²SCAN+rVV10": 1.96}, {"member": "8 layers", "r²SCAN+rVV10": -0.38}, {"member": "10 layers", "r²SCAN+rVV10": -0.35}, {"member": "12 layers", "r²SCAN+rVV10": -0.33}, {"member": "16 layers", "r²SCAN+rVV10": -0.33}]}]}